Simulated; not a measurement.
{"formula": "RbAgPtCl6", "space_group": "P312", "property": "effective masses", "method": {"name": "r²SCAN+rVV10 without spin–orbit coupling or phonons, as the bare bands' conductivity masses, averaged over each edge's carriers at 300 K", "program": "The DFT code and BoltzTraP2 26.3.1"}, "notes": ["A carrier's mass is the harmonic mean over directions.", "The distance to the next band is the least at one k-point, among the states within 0.1 eV of the edge.", "A density-of-states mass gives the effective density of states at 300 K, and can lie under the conductivity mass where a band isn't parabolic.", "Spin–orbit coupling on its heavy atoms can change the masses markedly.", "Coordinates of k are in the reciprocal axes of the conventional cell.", "The remaining notes are on the crystal's structure and ground state.", "r²SCAN+rVV10 puts Cu's and Ag's filled d levels too high, so such a compound's gap is typically 1 to 2 eV too narrow, and can close."], "caution": "Some of these results are doubtful; see the notes after them.", "values": {"electron_mass_mₑ": 6.0, "electron_masses_by_direction_mₑ": {"in the ab plane": 7.0, "along c": 4.7}, "electron_density_of_states_mass_mₑ": 9.8, "effective_density_of_conduction_states_at_300_K_per_cm3": 7.7e+20, "conduction_bottom_at": "near k = (0.67, −0.33, 0.22)", "distance_to_the_next_conduction_band_eV": 0.04, "hole_mass_mₑ": 23, "hole_masses_by_direction_mₑ": {"in the ab plane": 23, "along c": 23}, "hole_density_of_states_mass_mₑ": 19, "effective_density_of_valence_states_at_300_K_per_cm3": 2e+21, "valence_top_at": "near k = (0.33, 0.33, 0.11)", "distance_to_the_next_valence_band_eV": 0.0}, "structure": {"cell": {"a": 6.709, "c": 6.82}, "sites": [["Rb", "1a", 0, 0, 0], ["Ag", "1d", "1/3", "2/3", 0.5], ["Pt", "1f", "2/3", "1/3", 0.5], ["Cl", "6l", 0.3892, 0.0446, 0.6976]], "relaxed_in": "r²SCAN+rVV10", "starting_structure": "a calculated one from the Alexandria database"}, "ground_state": {"method": "r²SCAN+rVV10", "program": "dft", "energy_above_hull_meV_per_atom": 87, "magnetic_order": "none"}, "notes_on_the_results": {"notes": ["The gap of these bands, 1.50 eV, is well under HSE06's with spin–orbit coupling, 2.70, so their edges may be other states than the real ones, or have other shapes."], "on_the_method": {"known_error": "We have no test on bands as narrow as its electrons' and holes', whose masses depend strongly on the functional, and whose real carriers often hop as small polarons."}}, "run_times": {"this_property": ["r²SCAN+rVV10 single point with band energies, 2 runs (9 atoms, 4×4×4 k-mesh): 13 s (bands at 2 k-points) and 21 s (bands at 34 k-points) on 4 vCPUs (Intel Xeon).", "r²SCAN+rVV10 single point with band energies, 3 runs (9 atoms, 4×4×4 k-mesh): from 14 s (bands at 172 k-points) to 26 s (bands at 320 k-points) on 16 vCPUs (Intel Xeon), summing to 62 s.", "BoltzTraP2, band interpolation and Boltzmann transport (9 atoms, 4 bands, 166 irreducible k-points): 2 s on 4 vCPUs (AMD EPYC).", "Together these used 19 vCPU-minutes."]}}